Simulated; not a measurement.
{"formula": "NaNpF6", "space_group": "Fm-3m", "property": "refractive index and optical absorption", "method": {"name": "r²SCAN by independent particles, moved to HSE06's gap, without excitons, local fields, phonons or spin–orbit coupling", "program": "dft", "known_error": "We have no test on magnets, and in our tests on 54 other crystals with direct gaps over 1.2 eV, it missed the refractive index measured below the gap by 3% on average."}, "notes": ["Spin–orbit coupling, which is left out, splits a partly filled f shell, and may change the gap and this spectrum markedly.", "The onsets share the error of HSE06's gap. We have no test on such magnets, and in our tests on four magnetic dioxides of actinides HSE06 missed the measured gap by 0.3 eV on average.", "The remaining notes are on the crystal's structure and ground state.", "A partly filled 5f shell has several states in r²SCAN, and a calculation can end in one that is up to 0.1 eV per atom above the lowest, with another gap and another ranking of the magnetic orders.", "The ground state's moments on neptunium are the spins alone, without the orbital moments that spin–orbit coupling brings. The real moments on neptunium, and their order, may be quite different, or they may vanish.", "r²SCAN puts the filled 5f levels of neptunium too high and the empty ones too low, so the real gap may be much wider than r²SCAN's, as it was by 1.5 to 2 eV in our tests of three dioxides.", "With spin–orbit coupling a gap in r²SCAN is usually too narrow, so it needn't be nearer the real one than the gap without.", "r²SCAN can choose the wrong magnetic order, or give one to a crystal that really has none."], "caution": "Some of these results are doubtful; see the notes after them.", "values": {"refractive_index_at_long_wavelengths": 1.41, "electronic_permittivity": 1.99, "refractive_index_at_589_nm": 1.42, "abbe_number": 50, "onset_of_direct_absorption_at_1_per_μm_eV": 6.42, "onset_above_band_gap_eV": 2.92, "onset_of_direct_absorption_at_10_per_μm_eV": 6.58, "direct_absorption_at_589_nm_per_μm": 0, "efficiency_of_an_ideal_solar_cell_0.5_μm_thick_by_direct_absorption_percent": 0.1}, "structure": {"cell": {"a": 8.686}, "sites": [["Na", "4a", 0, 0, 0], ["Np", "4b", 0.5, 0.5, 0.5], ["F", "24e", 0.262, 0, 0]], "relaxed_in": "r²SCAN", "starting_structure": "a calculated one, made by putting other elements into a structure from the Materials Project or the Crystallography Open Database and relaxing it with the learned potential PET-OMat"}, "ground_state": {"method": "r²SCAN", "program": "dft", "energy_above_hull_meV_per_atom": 0, "magnetic_order": "ferromagnetic", "kind_of_order_is_decided_in_this_method": false}, "notes_on_the_results": {"notes": ["Every transition is moved up by 2.20 eV, which makes the least direct gap 3.50 eV, as in HSE06. That is also its band gap.", "The transition across r²SCAN's least direct gap, at L, is forbidden or nearly so: its Kane energy 2|p|²/m is under 0.01 eV. No transition at that point up to 3.0 eV higher has a mean Kane energy of 1 eV.", "Direct absorption that is under 1 per μm, but can still matter in a thick piece, begins at the least direct gap of 3.50 eV.", "The polarisations' onsets lie close together: their spread, from where one reaches 1 per μm to where all do, is 0.03 eV.", "Up to 10 eV, the mean ε₂, smoothed by 0.1 eV, has peaks of 0.95 at 6.7 eV, 1.3 at 7.2 eV, 2.3 at 8.3 eV and 2.8 at 9.3 eV.", "The shift exceeds the gap that it corrects, so the strength of the absorption near the edge is uncertain. Where that absorption is strong, the index is uncertain too, even at long wavelengths. In a magnet one shift for all transitions is crude, and those within an ion's own shell, which colour many such crystals, are missing. With Np, spin–orbit coupling could lower the edge by anything from almost nothing to about 1.2 eV, and no value from this spectrum is corrected for that. If p, d or f levels of Np form a band edge, spin–orbit coupling mixes them, which can brighten a weak or forbidden transition, though not one that parity forbids. r²SCAN misplaces the f levels of Np, so the transitions from or to them are unreliable.", "The remaining notes are on the crystal's structure and ground state.", "The magnetic order is undecided, since the lowest states are too close to rank with confidence.", "A distortion to a lower symmetry strains the crystal by up to 1.8% and shifts atoms by up to 0.01 Å, which is averaged out in the structure that is given."]}, "run_times": {"this_property": ["HSE06 single point with band energies, 2 runs (8 atoms, 50 k-points, bands at 2 k-points, spin-polarised): 35 s to 4.1 min each on 16 vCPUs.", "PBEsol+U single point, 2 runs (8 atoms, 16 k-points, spin-polarised): 3 to 4 s each on 4 vCPUs (Intel Xeon).", "PBEsol+U search for the lowest filling of the orbitals (8 atoms, 16 k-points, spin-polarised, light settings): 25 s on 4 vCPUs (Intel Xeon).", "r²SCAN single point with independent-particle optics, 2 runs (8 atoms, 6×6×6 k-mesh, spin-polarised): 38 s (1 k-point for the optics, 24 empty bands) and 28 min (44 empty bands, k·p interpolation between the k-points) on 4 vCPUs (Intel Xeon).", "Together these used 3.2 vCPU-hours."]}}